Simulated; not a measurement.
{"formula": "SbP5O14", "space_group": "Pnma", "property": "point defect", "of": {"defect": "Mg on Sb's site"}, "method": {"name": "r²SCAN supercell at one k-point, searched from several starting structures in PBEsol, corrected for its size, and set against HSE06's band edges", "program": "VASP 6.6.1, with our DFT code for the band edges and the permittivity, and pydefect 0.10.1 for the correction", "known_error": "Twenty-four acceptors' levels were 0.26 eV from measured ones on average, and mostly too deep, and localised holes were up to 0.8 eV too deep; formation energies were 0.5 eV off for Schottky and Frenkel pairs, nearly all in halides, and a like calculation of neutral oxygen vacancies was 0.8 eV off."}, "notes": ["Charges from +1 to −1 were calculated, in a supercell of 80 atoms whose images lie 8.7 Å apart. There, at one mean-value k-point, away from Γ, VASP relaxed ten defect structures with PBEsol, and then, with r²SCAN, the best at each charge that the defect held. A relaxation stops, often at its first step in the second functional, once it is predicted to gain under 4 meV more in the first or 8 meV in the second, and that gain is counted. One that runs out of steps may have up to 50 meV left. The size correction (after Kumagai and Oba) uses a static permittivity of 11 to 21 by axis.", "The remaining notes are on the crystal's structure and ground state.", "The gap in r²SCAN is typically 20 to 30% too narrow, by our tests.", "With spin–orbit coupling a gap in r²SCAN is usually too narrow, so it needn't be nearer the real one than the gap without."], "caution": "Some of these results are doubtful; see the notes after them.", "values": {"host_band_gap_eV": 6.32, "stable_charges": [0, -1], "further_charges_may_be_stable": true, "transition_levels": [{"charges": "0/-1", "above_valence_band_eV": 1.76, "below_conduction_band_eV": 4.56, "kind": "hole localised at the defect"}], "formation_energy_with_fermi_level_at_valence_band_top_eV": {"0": 1.83, "-1": 3.6}, "formation_energy_with_fermi_level_in_mid_gap_eV": 0.43, "growth_for_these_energies": {"favours_the_defect": "most", "chemical_potentials_from_elements_at_0_K_eV": {"Mg": -7.51, "Sb": -3.15}, "in_equilibrium_with": ["solid P₂O₅ from the Materials Project", "solid MgP₄O₁₁ from the Materials Project", "solid SbP₂O₇ from the Materials Project"]}, "unpaired_electrons": {"0": 1, "-1": 0}, "capture_of_a_carrier": {"charge_before": 0, "captures": "electron", "zero_phonon_line_eV": 4.56, "relaxation_energy_eV": 1.62, "mean_phonon_energy_meV": 86, "huang_rhys_factor": null, "classical_barrier_to_nonradiative_capture_eV": 1.34, "emission_peak_if_radiative_eV": 2.94, "emission_width_at_300_K_eV": 0.91}}, "structure": {"cell": {"a": 8.739, "b": 12.884, "c": 9.117}, "sites": [["Sb", "4c", 0.0207, 0.25, 0.083], ["P", "4c", 0.435, 0.25, 0.0056], ["P", "8d", 0.0029, 0.582, 0.2999], ["P", "8d", 0.248, 0.5652, 0.7721], ["O", "4c", 0.2768, 0.25, 0.9492], ["O", "4c", 0.4707, 0.25, 0.165], ["O", "8d", 0.0059, 0.6305, 0.156], ["O", "8d", 0.0296, 0.1536, 0.5641], ["O", "8d", 0.1248, 0.5026, 0.6755], ["O", "8d", 0.1511, 0.1161, 0.1617], ["O", "8d", 0.1559, 0.526, 0.3491], ["O", "8d", 0.1737, 0.6259, 0.8893]], "relaxed_in": "r²SCAN", "starting_structure": "a guess, made by putting other elements into another crystal's structure, and relaxing or resizing it with learned potentials"}, "ground_state": {"method": "r²SCAN", "program": "our DFT code", "energy_above_hull_meV_per_atom": 0, "magnetic_order": "none"}, "notes_on_the_results": {"notes": ["Aligned by the mean electrostatic potential, HSE06's valence-band top lies 0.61 eV below r²SCAN's, and its conduction-band bottom 0.30 eV above r²SCAN's, whose gap is 5.41 eV with the supercell's settings. These values leave out spin–orbit coupling, which narrows the ground state's gap by 0.14 eV. Unless it is said below, a deep level stays put while those edges move, so its depth changes by that edge's shift.", "At the level (0/−1) the hole is localised on a pair of O that were 2.58 Å apart. Its energy is taken from the orbital that it empties, in the distorted cell with that orbital filled, since r²SCAN would spread it out, and moves with the valence-band top from r²SCAN to HSE06. It isn't known whether the defect can turn positive, since no starting structure put a second hole into the first one's distortion.", "At a charge of −1, it has 5 O at 2.04 to 2.10 Å, where Sb had 6 O at 2.19 to 2.55 Å (of which 1 O is now 3.09 Å away), and lies 0.5 Å off the site. At a charge of 0 the defect has the localised hole. It is shared by two O, which close from 2.58 to 2.40 Å and hold 58% and 38% of its orbital. Two other bonds of 2.54 Å, each between one O and one Sb, shorten by 0.28 Å.", "At a charge of 0 the defect can capture an electron from the conduction-band bottom, which frees 4.56 eV. The atoms then move, by 8.6 amu^½ Å in mass-weighted distance, and give 1.62 eV to phonons, so the emission peaks at 2.94 eV. Of that relaxation, 0.53 eV is the correction for the cell's size, mostly for the ions' polarisation beyond it. The motion and its forces are only those within the cell. By the forces that set off that motion, the phonons' mean energy is 86 meV, and so the Huang–Rhys factor is 19. That makes the band 0.88 eV wide at half its height in the cold, and 0.91 eV at 300 K. The two states' parabolas cross 1.3 eV up, which is the classical barrier to capture without light. Any error in HSE06's gap passes into these energies. Stiff modes rule the phonons' mean energy, and far softer ones the atoms' motion, so that Huang–Rhys factor can't be trusted. The electron is taken from its band's edge, though by this method it first traps itself in this crystal, by 1.72 eV, which would lower the zero-phonon line by as much. In our tests in GaN, this method's emission peaks were 0.15 to 0.9 eV too low.", "These further numbers aren't settled. A state at a charge of +1 isn't counted, since this method can't put a further, loosely held hole on the same footing as the trapped first one. If it is counted, then by r²SCAN's own states, at +1, 0 and −1, without the trapped one, (+1/0) lies 0.85 eV above the valence-band top.", "By this method a hole also traps itself in the perfect crystal, by 1.21 eV, so no more than the rest of its depth binds it to the defect.", "O₂ is taken as no richer than at 1000 K and 1 bar, and all else is at 0 K. With the Fermi level less than 2.73 eV below the conduction-band bottom its energy is below zero, so it would form until it had pushed the Fermi level back.", "Only the nearest neighbours are listed, so longer bonds may be left out. HSE06 often makes so wide a gap too narrow, by a few tenths of an eV or, in the widest, by over 2 eV, so levels may lie further from one edge or both than is given, and one just inside the true gap may be missed. The edges' error also passes into the formation energies of charged states, and of those with a shallow or localised carrier.", "The remaining notes are on the crystal's structure and ground state.", "The ground state's band edges weren't searched for again with spin–orbit coupling, so its gap with that may be too wide."]}, "run_times": {"this_property": ["Our DFT code, r²SCAN single point (80 atoms, 12 k-points): 10 s on 16 vCPUs (AMD EPYC).", "Our DFT code, HSE06 single point with band energies (80 atoms, 4 k-points, bands at 2 k-points): 5.6 min on 32 vCPUs (Intel Xeon).", "Our DFT code, r²SCAN single point with band energies (80 atoms, 24 k-points, bands at 4 k-points): 55 s on 16 vCPUs (Intel Xeon).", "Our DFT code, r²SCAN DFPT Γ-point phonons, permittivity and Born charges with their ground state (80 atoms, 12 k-points, further k-points of its own for the field's response): 4.3 min on 16 vCPUs (AMD EPYC).", "pydefect, finite-size charge corrections, 23 runs: 2 to 6 s each on 4 vCPUs (AMD EPYC), summing to 63 s.", "Its runs, timed or not, include those on the perfect crystal, and any on an element, but not those behind its hull of competing phases."]}}